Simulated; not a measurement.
{"formula": "RhBiSb", "space_group": "P2_1/c", "property": "Mössbauer parameters", "of": {"nucleus": "121Sb"}, "method": {"name": "r²SCAN", "program": "dft", "known_error": "In our tests its isomer shifts missed 16 measured ones by 0.5 mm/s on average, and its quadrupole couplings missed 83 measured ones of various elements, three of them Sb's, by 10% in the median."}, "notes": ["The parameters are for atoms at rest. Velocities are for the γ ray of 37.13 keV. The coupling is eQVzz, for the ground level's tabulated quadrupole moment Q of −543 mb (Stone, IAEA, INDC(NDS)-0833, 2021).", "The isomer shift is against InSb, from the density at the nucleus by a straight line that is fitted to the measured shifts of 16 sites. In our tests that line put InSb itself at +0.47 mm/s, and not at zero. How well it ranks similar crystals hasn't been tested.", "Spin–orbit coupling is left out, which can move the gradients at and beside Bi and Sb. In our tests it moved some heavy elements' by next to nothing, and Bi's in Bi₂Se₃ by over half."], "caution": "The crystal's structure or ground state is in some doubt; see the notes after the results.", "values": {"sites": {"Sb": {"isomer_shift_mm_per_s": -0.26, "quadrupole_coupling_mm_per_s": 5.6, "Vzz_1e21_V_per_m2": -12.8, "asymmetry": 0.5, "Vzz_axis": "towards a neighbouring Rh"}}}, "structure": {"cell": {"a": 6.81, "b": 6.736, "c": 6.879, "beta": 116.98}, "sites": [["Rh", "4e", 0.2409, 0.0081, 0.2207], ["Bi", "4e", 0.1559, 0.6397, 0.3262], ["Sb", "4e", 0.3519, 0.1382, 0.6266]], "relaxed_in": "r²SCAN", "starting_structure": "a calculated one from the Open Quantum Materials Database"}, "ground_state": {"method": "r²SCAN", "program": "dft", "energy_above_hull_meV_per_atom": 29, "magnetic_order": "none"}, "notes_on_the_results": {"notes": ["By Löwdin's projections, Sb's valence shell holds 1.68 s and 3.26 p electrons, of which the p orbital along the axis of Vzz holds 1.16 electrons, and the two across it 1.05 each on average. These counts move charge from anions to cations, so they compare only between sites with like neighbours, and to about 0.03 electron. In our tests an imbalance of under 0.2 electron followed the gradient poorly. In a few test crystals an s electron was worth about −19 mm/s of shift, and a p electron +1.", "The remaining notes are on the crystal's structure and ground state.", "Started from a learned potential's guess instead, DFT relaxes the crystal into another form, with space group P2_1/c and 23.51 Å³ per atom, which is 29 meV per atom lower.", "The crystal lies 29 meV per atom above another structure of this formula, one built by analogy with a form of RhSbAs, in space group P2_1/c too but with its atoms arranged differently.", "Spin–orbit coupling takes the ground state's density of states at the Fermi level from 0.13 to 0.10 per eV per atom."]}, "run_times": {"this_property": ["r²SCAN single point with electric field gradients, 2 runs (12 atoms): 13 s (300 k-points) and 19 s (672 k-points) on 16 vCPUs (AMD EPYC).", "r²SCAN single point (12 atoms, 300 k-points): 22 s on 16 vCPUs (AMD EPYC).", "Together these used 14 vCPU-minutes."]}}